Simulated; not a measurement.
{"material": "YPd₃ on AlGaN₂(000-1)", "family": "contacts to nitride semiconductors", "design": {"semiconductor": "AlGaN2", "face": "(000-1)", "contact": "YPd3"}, "name": "YPd₃ on AlGaN₂(000-1)", "semiconductor": "AlGaN2", "semiconductor_face": "(000-1)", "contact": "YPd3", "contact_structure": "relaxed from COD 1522384", "contact_space_group": "Pm-3m", "spin": "none, so any magnetic order is left out", "terminating_element": null, "segregated_element": null, "method": "Periodic cells of alternating semiconductor and contact, each with two interfaces and its own orientation of the contact, which takes the strain. The learned potential PET-MAD chose each cell's endings and arrangement. Our DFT code then relaxed all but the semiconductor's middle in r²SCAN (PAW, 480 eV). A barrier joins r²SCAN's Fermi level to the bulk's HSE06 band edges through the electrostatic potential in that middle, with spin–orbit coupling in the valence edge. It is the named face's, and the interface energy is the mean of that face's and the opposite one's. The interface energy is against the bulk semiconductor and the strained contact, whose strain energy is the learned potential's, at the chemical potentials given, which are in the middle of any range that is left free, and against the pure element for any added atoms. That with no reservoir has each cell at the potentials that favour it least, of those that the two crystals allow with the difference between the two mixed elements held as given. A relaxation has settled once its forces are under 0.12 eV/Å and the next step promises under 0.03 eV, or once they are under 0.35 eV/Å and two steps have gained under 0.03 eV.", "check_against_measurements": {"summary": "This method failed its comparison with measurements on such contacts. Against published electron barriers of 13 contacts on GaN and AlN, it was 1.16 eV off (root mean square), though studies of n-type and p-type layers differ by more than that among themselves. Within one study, the difference between two contacts was 1.00 eV off, which is worse than the 0.42 eV of predicting none. AlGaN₂, BN, most compounds and interface energies are unchecked. That comparison came before the search was made to favour stoichiometric faces, and a rerun of most of its cases was still worse than predicting none. The calculated gaps of GaN and AlN are 3.15 and 5.61 eV, against a measured 3.43 (Liu et al., MRS Proceedings) and 6.02 (Physical Review B 82, 075208, 2010). So these values are this method's, and aren't known to be a real contact's.", "properties": {}}, "notes": ["across this face the ordered alloy is a stack of pure planes, and each face is tried with only three of its four endings, so which parent compound's layer the contact meets, and a surplus of up to a plane, needn't be a preference", "on this polar face the barrier is rough, as the potential's slope in the semiconductor's middle is followed in a straight line to the face", "every interface is clean and at 0 K; the search lets the outer 3 to 4 Å of each crystal mix, which for a reactive metal can take up most or all of the contact, as that may be only 11 Å thick", "the search is short and can miss the lowest arrangement, and the barriers have no image lowering or band bending", "the k-mesh is shifted to leave out the zone's centre, so states at a band's very edge aren't sampled; a negative barrier means that the Fermi level lies in the band, and its size is rough", "VASP supplied the band edges' small steps from the k-mesh to the true extrema, and the spin–orbit shift", "the two mixed elements' chemical potentials differ as the energies of formation of AlN and GaN do, or as nearly as the contact allows", "in choosing the cells, any more or less N than a stoichiometric face has was priced at whichever end of the semiconductor's range of chemical potentials favours it least", "AlGaN₂ is an ordered crystal, which stands for the alloy with equal parts", "the search could add or remove outer atoms, so the element that meets the contact needn't be the one that usually ends this face"], "electron_barrier_eV": 2.11, "hole_barrier_eV": 2.08, "hse06_band_gap_eV": 4.18, "interface_energy_J_per_m2": 1.54, "interface_energy_with_no_reservoir_J_per_m2": 2.15, "values_are": "means over the cells", "cells_without_a_result": 0, "barrier_standard_error_eV": 0.19, "barrier_standard_error_is": "from the 0.27 eV by which such a contact's cells usually scatter", "chemical_potentials_against_the_elements_eV": {"Al": -2.6, "Ga": -0.65, "N": -0.65, "Y": -1.81, "Pd": -0.6}, "cells": [{"contact_face": "(110)", "contact_strains_percent": [2.4, -5.9], "area_angstrom2": 68.5, "formula": "Al39Ga33N72Pd39Y17", "electron_barrier_eV": 2.15, "hole_barrier_eV": 2.03, "interface_energy_J_per_m2": 1.68, "rough_electron_barrier_at_the_opposite_face_eV": 1.7, "k_mesh": [6, 2, 1], "largest_force_eV_per_angstrom": 0.106, "relaxation_settled": true, "thickest_mixed_layer_angstrom": 0.2, "contact_atoms": 56, "contact_atoms_over_3.6_angstrom_from_the_semiconductors": 38, "structure_from_the_learned_potential": {"lattice_angstrom": [[4.718, 2.724, 0.0], [-6.291, 10.896, 0.0], [1.399, 1.787, 37.953]], "species": ["Pd", "Y", "Y", "Pd", "Pd", "Y", "Pd", "Pd", "Pd", "Pd", "Pd", "Pd", "Pd", "Pd", "Y", "Y", "Y", "Pd", "Y", "Al", "Al", "Al", "N", "N", "N", "N", "N", "N", "N", "Al", "N", "Al", "Al", "Al", "Ga", "Ga", "Ga", "Ga", "N", "N", "N", "N", "N", "N", "Ga", "Ga", "N", "N", "Ga", "Ga", "Al", "Al", "Al", "Al", "Al", "Al", "Al", "Al", "N", "N", "N", "N", "N", "N", "N", "N", "Ga", "Ga", "Ga", "Ga", "Ga", "Ga", "Ga", "Ga", "N", "N", "N", "N", "N", "N", "N", "N", "Al", "Al", "Al", "Al", "Al", "Al", "Al", "Al", "N", "N", "N", "N", "N", "N", "N", "N", "Ga", "Ga", "Ga", "Ga", "Ga", "Ga", "Ga", "Ga", "N", "N", "N", "N", "N", "N", "N", "N", "Al", "Al", "Al", "Al", "Al", "Al", "Al", "Al", "N", "N", "N", "N", "N", "N", "N", "N", "Ga", "Ga", "Ga", "Ga", "Ga", "Ga", "Ga", "Ga", "N", "N", "N", "N", "N", "N", "N", "N", "Al", "Al", "Al", "Al", "Al", "Al", "Al", "Al", "N", "N", "N", "N", "N", "N", "N", "N", "Y", "Ga", "Pd", "Pd", "Y", "Y", "Y", "Pd", "Pd", "Pd", "Pd", "Pd", "Pd", "Pd", "Y", "Pd", "Pd", "Pd", "Y", "Y", "Pd", "Pd", "Pd", "Pd", "Pd", "Pd", "Pd", "Pd", "Pd", "Y", "Y", "Y", "Pd", "Pd", "Pd", "Pd", "Pd", "Pd"], "cartesian_positions_angstrom": [[-0.047, 9.732, -16.253], [-0.314, 4.534, -15.952], [-4.375, 11.723, -16.164], [-2.029, 13.053, -16.136], [2.251, 5.49, -16.153], [-2.08, 7.965, -15.846], [-4.422, 9.215, -14.808], [1.038, 7.617, -15.233], [-0.295, 1.88, -14.787], [2.091, 3.165, -14.385], [-0.256, 4.137, -12.941], [-4.569, 11.279, -12.988], [-2.549, 9.292, -12.813], [-1.145, 6.786, -12.987], [0.335, 9.412, -13.332], [-2.033, 12.201, -13.432], [1.869, 5.953, -13.311], [3.911, 4.078, -12.336], [1.578, 2.716, -11.038], [-1.611, 8.151, -10.67], [-0.104, 5.472, -10.59], [-3.165, 10.773, -10.578], [-0.018, 9.071, -10.008], [1.537, 6.354, -10.043], [-1.611, 11.77, -10.008], [3.254, 3.68, -9.802], [-1.594, 6.399, -9.9], [-3.153, 9.012, -9.912], [-0.074, 3.758, -9.846], [1.592, 8.193, -10.354], [-4.639, 11.658, -9.859], [-0.013, 10.916, -10.431], [-1.52, 13.633, -10.353], [3.194, 5.468, -10.317], [-1.541, 6.368, -7.93], [-3.142, 9.069, -7.922], [0.016, 3.645, -7.916], [-4.699, 11.793, -7.922], [1.567, 8.193, -7.33], [-0.01, 10.891, -7.309], [3.129, 5.456, -7.281], [-1.565, 13.587, -7.27], [1.561, 2.707, -7.268], [-1.57, 8.166, -7.29], [3.138, 3.613, -7.87], [-0.028, 9.076, -7.92], [0.017, 5.464, -7.273], [-3.143, 10.868, -7.25], [1.565, 6.349, -7.918], [-1.597, 11.788, -7.915], [-0.007, 10.889, -5.378], [-3.149, 10.884, -5.351], [1.556, 8.168, -5.411], [-1.582, 8.167, -5.375], [3.141, 5.45, -5.371], [-0.008, 5.446, -5.37], [0.005, -0.013, -5.366], [1.569, 2.72, -5.364], [-1.567, 11.786, -4.824], [-4.724, 11.8, -4.814], [-0.006, 9.078, -4.824], [-3.16, 9.058, -4.822], [1.564, 6.36, -4.825], [-1.603, 6.343, -4.829], [3.148, 3.632, -4.823], [-0.008, 3.63, -4.814], [-1.573, 11.804, -2.846], [-4.718, 11.804, -2.846], [0.0, 9.08, -2.846], [-3.145, 9.08, -2.846], [1.573, 6.356, -2.846], [-1.573, 6.356, -2.846], [3.145, 3.632, -2.846], [0.0, 3.632, -2.846], [0.0, 10.896, -2.178], [-3.145, 10.896, -2.178], [1.573, 8.172, -2.178], [-1.573, 8.172, -2.178], [3.145, 5.448, -2.178], [0.0, 5.448, -2.178], [0.0, 0.0, -2.178], [1.573, 2.724, -2.178], [0.0, 10.896, -0.286], [-3.145, 10.896, -0.286], [1.573, 8.172, -0.286], [-1.573, 8.172, -0.286], [3.145, 5.448, -0.286], [0.0, 5.448, -0.286], [0.0, 0.0, -0.286], [1.573, 2.724, -0.286], [-1.573, 11.804, 0.286], [-4.718, 11.804, 0.286], [0.0, 9.08, 0.286], [-3.145, 9.08, 0.286], [1.573, 6.356, 0.286], [-1.573, 6.356, 0.286], [3.145, 3.632, 0.286], [0.0, 3.632, 0.286], [-1.573, 11.804, 2.252], [-4.718, 11.804, 2.252], [0.0, 9.08, 2.252], [-3.145, 9.08, 2.252], [1.573, 6.356, 2.252], [-1.573, 6.356, 2.252], [3.145, 3.632, 2.252], [0.0, 3.632, 2.252], [0.0, 10.896, 2.919], [-3.145, 10.896, 2.919], [1.573, 8.172, 2.919], [-1.573, 8.172, 2.919], [3.145, 5.448, 2.919], [0.0, 5.448, 2.919], [0.0, 0.0, 2.919], [1.573, 2.724, 2.919], [-0.001, 10.898, 4.809], [-3.153, 10.901, 4.807], [1.575, 8.174, 4.806], [-1.571, 8.172, 4.804], [3.146, 5.445, 4.812], [0.013, 5.442, 4.805], [-0.0, -0.002, 4.816], [1.576, 2.729, 4.815], [-1.58, 11.797, 5.39], [-4.723, 11.812, 5.394], [0.001, 9.077, 5.386], [-3.144, 9.083, 5.377], [1.577, 6.36, 5.396], [-1.56, 6.351, 5.371], [3.146, 3.634, 5.403], [-0.004, 3.63, 5.4], [-1.537, 6.363, 7.306], [-3.166, 9.086, 7.324], [1.601, 6.353, 7.345], [0.012, 9.086, 7.336], [-1.594, 11.801, 7.344], [-0.001, 3.626, 7.361], [1.556, 0.911, 7.356], [3.132, 3.63, 7.371], [-3.103, 5.462, 7.986], [-1.579, 8.173, 7.978], [-0.013, 10.897, 8.0], [-1.583, 13.611, 8.011], [0.02, 5.459, 8.026], [-3.166, 10.886, 8.018], [1.554, 2.723, 8.045], [-1.569, 2.725, 8.059], [-3.021, 5.54, 9.838], [-1.598, 8.216, 9.836], [-0.025, 10.865, 9.881], [0.076, 5.446, 9.898], [4.692, 2.716, 9.899], [-3.229, 10.864, 9.915], [1.544, 2.727, 9.954], [-1.554, 2.706, 9.966], [0.04, 9.057, 10.412], [-1.618, 11.76, 10.446], [3.134, 3.6, 10.462], [-3.179, 9.04, 10.509], [1.613, 6.46, 10.553], [1.52, 0.893, 10.542], [-1.466, 6.405, 10.613], [-0.03, 3.664, 10.605], [0.091, 7.612, 12.126], [-1.926, 11.925, 12.35], [1.587, 5.368, 12.578], [3.154, 3.184, 12.63], [-1.113, 4.507, 12.592], [-3.304, 8.57, 12.762], [1.058, 1.33, 12.776], [-0.923, 9.889, 13.473], [-3.161, 11.059, 14.428], [-3.365, 6.011, 14.464], [-5.435, 9.748, 14.463], [1.056, 3.693, 14.536], [-1.143, 7.347, 14.582], [-1.238, 2.378, 14.561], [1.189, 6.234, 15.819], [-3.289, 8.56, 15.872], [-1.17, 4.878, 15.868], [0.953, 1.255, 15.918], [3.307, 2.621, 15.878], [-0.883, 9.856, 16.188], [-5.499, 9.672, 17.406], [-1.309, 2.398, 17.405], [-3.352, 5.982, 17.423], [-3.138, 11.039, 17.389], [1.066, 3.768, 17.397], [-0.996, 7.347, 17.482], [3.29, 2.626, 18.821], [1.206, 6.233, 18.929], [-0.893, 9.876, 19.055], [0.924, 1.271, 18.851], [-1.138, 4.842, 18.858], [-3.262, 8.527, 18.806], [-3.124, 11.073, 20.295], [1.088, 3.73, 20.324], [-1.031, 7.379, 20.388], [-5.512, 9.674, 20.319], [-1.305, 2.321, 20.34], [-3.389, 5.991, 20.322]]}, "structure_relaxed_in_r2scan": {"lattice_angstrom": [[4.718, 2.724, 0.0], [-6.291, 10.896, 0.0], [1.422, 2.016, 37.863]], "species": ["Pd", "Y", "Y", "Pd", "Pd", "Y", "Pd", "Pd", "Pd", "Pd", "Pd", "Pd", "Pd", "Pd", "Y", "Y", "Y", "Pd", "Y", "Al", "Al", "Al", "N", "N", "N", "N", "N", "N", "N", "Al", "N", "Al", "Al", "Al", "Ga", "Ga", "Ga", "Ga", "N", "N", "N", "N", "N", "N", "Ga", "Ga", "N", "N", "Ga", "Ga", "Al", "Al", "Al", "Al", "Al", "Al", "Al", "Al", "N", "N", "N", "N", "N", "N", "N", "N", "Ga", "Ga", "Ga", "Ga", "Ga", "Ga", "Ga", "Ga", "N", "N", "N", "N", "N", "N", "N", "N", "Al", "Al", "Al", "Al", "Al", "Al", "Al", "Al", "N", "N", "N", "N", "N", "N", "N", "N", "Ga", "Ga", "Ga", "Ga", "Ga", "Ga", "Ga", "Ga", "N", "N", "N", "N", "N", "N", "N", "N", "Al", "Al", "Al", "Al", "Al", "Al", "Al", "Al", "N", "N", "N", "N", "N", "N", "N", "N", "Ga", "Ga", "Ga", "Ga", "Ga", "Ga", "Ga", "Ga", "N", "N", "N", "N", "N", "N", "N", "N", "Al", "Al", "Al", "Al", "Al", "Al", "Al", "Al", "N", "N", "N", "N", "N", "N", "N", "N", "Y", "Ga", "Pd", "Pd", "Y", "Y", "Y", "Pd", "Pd", "Pd", "Pd", "Pd", "Pd", "Pd", "Y", "Pd", "Pd", "Pd", "Y", "Y", "Pd", "Pd", "Pd", "Pd", "Pd", "Pd", "Pd", "Pd", "Pd", "Y", "Y", "Y", "Pd", "Pd", "Pd", "Pd", "Pd", "Pd"], "cartesian_positions_angstrom": [[0.102, 9.267, -16.15], [-0.221, 4.206, -16.048], [-4.437, 11.506, -16.049], [-2.117, 12.889, -16.119], [2.133, 5.521, -16.122], [-2.204, 7.937, -15.806], [-4.673, 8.903, -14.796], [2.095, 7.99, -14.833], [-0.444, 1.684, -14.72], [1.932, 3.038, -14.324], [-0.491, 4.071, -12.989], [-4.674, 11.257, -13.015], [-2.906, 9.119, -12.728], [-1.525, 6.635, -12.738], [0.094, 9.22, -13.283], [-2.129, 12.199, -13.388], [1.601, 5.807, -13.367], [3.783, 4.057, -12.248], [1.505, 2.72, -11.029], [-1.628, 8.168, -10.616], [-0.134, 5.531, -10.565], [-3.152, 10.786, -10.561], [-0.012, 9.099, -10.034], [1.508, 6.398, -9.982], [-1.59, 11.776, -9.97], [3.266, 3.73, -9.879], [-1.625, 6.418, -9.837], [-3.143, 9.044, -9.842], [-0.098, 3.802, -9.834], [1.608, 8.222, -10.514], [-4.642, 11.675, -9.844], [0.026, 10.943, -10.504], [-1.501, 13.613, -10.388], [3.149, 5.56, -10.373], [-1.577, 6.379, -7.913], [-3.141, 9.089, -7.914], [0.008, 3.673, -7.929], [-4.692, 11.814, -7.936], [1.554, 8.188, -7.294], [-0.008, 10.894, -7.293], [3.133, 5.477, -7.283], [-1.566, 13.622, -7.282], [1.577, 2.741, -7.279], [-1.558, 8.196, -7.269], [3.152, 3.653, -7.928], [-0.009, 9.091, -7.991], [0.001, 5.482, -7.252], [-3.13, 10.903, -7.254], [1.551, 6.374, -7.956], [-1.581, 11.805, -7.952], [-0.003, 10.898, -5.388], [-3.14, 10.903, -5.372], [1.565, 8.18, -5.389], [-1.567, 8.184, -5.379], [3.142, 5.461, -5.385], [0.002, 5.462, -5.371], [0.003, 0.004, -5.384], [1.575, 2.733, -5.384], [-1.568, 11.81, -4.804], [-4.717, 11.811, -4.808], [0.001, 9.088, -4.804], [-3.148, 9.082, -4.81], [1.574, 6.368, -4.803], [-1.578, 6.364, -4.81], [3.149, 3.642, -4.811], [0.0, 3.64, -4.808], [-1.573, 11.804, -2.846], [-4.718, 11.804, -2.846], [0.0, 9.08, -2.846], [-3.145, 9.08, -2.846], [1.573, 6.356, -2.846], [-1.573, 6.356, -2.846], [3.145, 3.632, -2.846], [0.0, 3.632, -2.846], [0.0, 10.896, -2.178], [-3.145, 10.896, -2.178], [1.573, 8.172, -2.178], [-1.573, 8.172, -2.178], [3.145, 5.448, -2.178], [0.0, 5.448, -2.178], [0.0, 0.0, -2.178], [1.573, 2.724, -2.178], [0.0, 10.896, -0.286], [-3.145, 10.896, -0.286], [1.573, 8.172, -0.286], [-1.573, 8.172, -0.286], [3.145, 5.448, -0.286], [0.0, 5.448, -0.286], [0.0, 0.0, -0.286], [1.573, 2.724, -0.286], [-1.573, 11.804, 0.286], [-4.718, 11.804, 0.286], [0.0, 9.08, 0.286], [-3.145, 9.08, 0.286], [1.573, 6.356, 0.286], [-1.573, 6.356, 0.286], [3.145, 3.632, 0.286], [0.0, 3.632, 0.286], [-1.573, 11.804, 2.252], [-4.718, 11.804, 2.252], [0.0, 9.08, 2.252], [-3.145, 9.08, 2.252], [1.573, 6.356, 2.252], [-1.573, 6.356, 2.252], [3.145, 3.632, 2.252], [0.0, 3.632, 2.252], [0.0, 10.896, 2.919], [-3.145, 10.896, 2.919], [1.573, 8.172, 2.919], [-1.573, 8.172, 2.919], [3.145, 5.448, 2.919], [0.0, 5.448, 2.919], [0.0, 0.0, 2.919], [1.573, 2.724, 2.919], [-0.006, 10.897, 4.815], [-3.152, 10.898, 4.815], [1.575, 8.171, 4.812], [-1.572, 8.177, 4.811], [3.148, 5.442, 4.817], [0.007, 5.444, 4.811], [-0.005, -0.001, 4.823], [1.572, 2.722, 4.821], [-1.58, 11.799, 5.386], [-4.723, 11.804, 5.391], [0.004, 9.078, 5.382], [-3.149, 9.08, 5.379], [1.578, 6.355, 5.384], [-1.564, 6.357, 5.366], [3.14, 3.632, 5.397], [-0.002, 3.632, 5.39], [-1.541, 6.363, 7.313], [-3.167, 9.086, 7.342], [1.599, 6.351, 7.347], [0.009, 9.083, 7.347], [-1.597, 11.794, 7.357], [-0.003, 3.622, 7.36], [1.556, 0.907, 7.367], [3.132, 3.625, 7.378], [-3.107, 5.458, 7.974], [-1.579, 8.171, 7.974], [-0.014, 10.893, 7.997], [-1.583, 13.604, 8.003], [0.018, 5.454, 8.0], [-3.168, 10.885, 8.025], [1.553, 2.721, 8.03], [-1.571, 2.721, 8.038], [-3.023, 5.525, 9.841], [-1.594, 8.205, 9.849], [-0.025, 10.862, 9.897], [0.058, 5.439, 9.884], [4.681, 2.717, 9.908], [-3.228, 10.866, 9.939], [1.54, 2.734, 9.952], [-1.556, 2.704, 9.961], [0.043, 9.05, 10.409], [-1.616, 11.765, 10.447], [3.129, 3.602, 10.447], [-3.176, 9.035, 10.504], [1.6, 6.434, 10.51], [1.511, 0.904, 10.523], [-1.468, 6.395, 10.574], [-0.036, 3.665, 10.567], [0.121, 7.572, 12.134], [-1.897, 11.921, 12.367], [1.661, 5.369, 12.525], [3.172, 3.148, 12.667], [-1.063, 4.507, 12.656], [-3.286, 8.554, 12.764], [1.061, 1.321, 12.764], [-0.902, 9.872, 13.4], [-3.148, 11.067, 14.402], [-3.358, 6.022, 14.459], [-5.43, 9.745, 14.462], [1.068, 3.704, 14.517], [-1.142, 7.35, 14.562], [-1.226, 2.382, 14.561], [1.2, 6.244, 15.812], [-3.284, 8.585, 15.876], [-1.163, 4.888, 15.848], [0.975, 1.247, 15.895], [3.308, 2.638, 15.911], [-0.886, 9.891, 16.132], [-5.491, 9.676, 17.418], [-1.296, 2.401, 17.4], [-3.369, 6.012, 17.409], [-3.128, 11.042, 17.397], [1.068, 3.765, 17.38], [-1.006, 7.373, 17.422], [3.31, 2.622, 18.875], [1.21, 6.26, 18.848], [-0.873, 9.891, 19.025], [0.94, 1.269, 18.838], [-1.152, 4.888, 18.824], [-3.243, 8.526, 18.824], [-3.093, 11.037, 20.322], [1.08, 3.763, 20.3], [-0.984, 7.401, 20.313], [-5.452, 9.66, 20.403], [-1.301, 2.388, 20.33], [-3.36, 6.042, 20.412]]}}, {"contact_face": "(111)", "contact_strains_percent": [-5.9, -5.9], "area_angstrom2": 25.7, "formula": "Al14Ga13N27Pd16Y6", "electron_barrier_eV": 2.06, "hole_barrier_eV": 2.12, "interface_energy_J_per_m2": 1.4, "rough_electron_barrier_at_the_opposite_face_eV": 1.9, "k_mesh": [6, 6, 1], "largest_force_eV_per_angstrom": 0.071, "relaxation_settled": true, "thickest_mixed_layer_angstrom": 0.0, "contact_atoms": 22, "contact_atoms_over_3.6_angstrom_from_the_semiconductors": 16, "structure_from_the_learned_potential": {"lattice_angstrom": [[4.718, 2.724, 0.0], [-4.718, 2.724, 0.0], [-0.028, -1.805, 37.543]], "species": ["Pd", "Pd", "Pd", "Y", "Pd", "Pd", "Y", "Pd", "N", "Ga", "Al", "Al", "N", "N", "Ga", "Ga", "Ga", "N", "N", "N", "Al", "Al", "Al", "N", "N", "N", "Ga", "Ga", "Ga", "N", "N", "N", "Al", "Al", "Al", "N", "N", "N", "Ga", "Ga", "Ga", "N", "N", "N", "Al", "Al", "Al", "N", "N", "N", "Ga", "Ga", "Ga", "N", "N", "N", "Al", "Al", "Al", "N", "N", "N", "Y", "Pd", "Y", "Pd", "Pd", "Pd", "Pd", "Pd", "Y", "Pd", "Pd", "Pd", "Y", "Pd"], "cartesian_positions_angstrom": [[0.027, 0.898, -15.578], [2.399, 2.261, -15.561], [-2.327, 2.252, -15.557], [0.034, 3.614, -15.458], [3.923, 2.311, -12.986], [1.604, 3.633, -12.903], [-3.137, 3.634, -13.173], [-0.795, 2.262, -12.908], [-3.108, 3.65, -10.078], [-0.058, 5.393, -10.581], [1.557, 2.791, -10.483], [-1.506, 2.694, -10.482], [-1.606, 0.923, -9.86], [-0.0, 3.59, -9.823], [-1.572, 0.906, -7.902], [0.001, 3.631, -7.884], [1.574, 0.906, -7.974], [4.733, 2.735, -7.289], [-1.589, 2.728, -7.282], [1.576, 2.704, -7.283], [-1.579, 2.726, -5.374], [0.008, 0.004, -5.376], [1.576, 2.715, -5.375], [-3.145, 3.63, -4.809], [-1.572, 0.906, -4.821], [0.001, 3.631, -4.824], [-3.145, 3.632, -2.846], [-1.573, 0.908, -2.846], [0.0, 3.632, -2.846], [-1.573, 2.724, -2.178], [0.0, 0.0, -2.178], [1.573, 2.724, -2.178], [-1.573, 2.724, -0.286], [0.0, 0.0, -0.286], [1.573, 2.724, -0.286], [-3.145, 3.632, 0.286], [-1.573, 0.908, 0.286], [0.0, 3.632, 0.286], [-3.145, 3.632, 2.252], [-1.573, 0.908, 2.252], [0.0, 3.632, 2.252], [-1.573, 2.724, 2.919], [0.0, 0.0, 2.919], [1.573, 2.724, 2.919], [-1.571, 2.724, 4.81], [0.002, 0.001, 4.81], [1.573, 2.725, 4.81], [-3.144, 3.632, 5.389], [-1.573, 0.906, 5.388], [-0.001, 3.633, 5.389], [3.144, 3.625, 7.347], [-3.138, 3.636, 7.348], [-0.005, 3.639, 7.348], [-1.569, 2.713, 8.012], [0.008, 0.01, 8.016], [1.561, 2.729, 8.014], [-1.563, 2.649, 9.896], [0.065, 0.047, 9.9], [1.503, 2.756, 9.898], [-0.052, 3.674, 10.529], [-3.082, 3.658, 10.529], [3.137, 3.568, 10.532], [-1.57, 4.533, 12.136], [-3.113, 1.79, 12.368], [0.002, 1.816, 14.232], [0.002, 4.546, 14.65], [2.364, 3.167, 14.666], [-2.35, 3.18, 14.658], [1.561, 1.815, 17.009], [-0.771, 0.471, 17.005], [-3.138, 1.815, 17.133], [-0.768, 3.164, 17.005], [-1.557, 1.817, 19.556], [0.79, 3.171, 19.556], [-1.567, 4.54, 19.44], [-3.928, 3.184, 19.555]]}, "structure_relaxed_in_r2scan": {"lattice_angstrom": [[4.718, 2.724, 0.0], [-4.718, 2.724, 0.0], [0.004, -1.786, 37.591]], "species": ["Pd", "Pd", "Pd", "Y", "Pd", "Pd", "Y", "Pd", "N", "Ga", "Al", "Al", "N", "N", "Ga", "Ga", "Ga", "N", "N", "N", "Al", "Al", "Al", "N", "N", "N", "Ga", "Ga", "Ga", "N", "N", "N", "Al", "Al", "Al", "N", "N", "N", "Ga", "Ga", "Ga", "N", "N", "N", "Al", "Al", "Al", "N", "N", "N", "Ga", "Ga", "Ga", "N", "N", "N", "Al", "Al", "Al", "N", "N", "N", "Y", "Pd", "Y", "Pd", "Pd", "Pd", "Pd", "Pd", "Y", "Pd", "Pd", "Pd", "Y", "Pd"], "cartesian_positions_angstrom": [[0.002, 0.877, -15.566], [2.371, 2.24, -15.562], [-2.354, 2.229, -15.558], [0.003, 3.596, -15.466], [3.916, 2.285, -12.976], [1.59, 3.598, -12.935], [-3.146, 3.611, -13.171], [-0.817, 2.233, -12.927], [-3.102, 3.656, -10.063], [-0.068, 5.406, -10.597], [1.57, 2.805, -10.502], [-1.495, 2.692, -10.5], [-1.602, 0.931, -9.839], [0.006, 3.6, -9.829], [-1.571, 0.91, -7.906], [0.003, 3.634, -7.902], [1.577, 0.911, -7.996], [4.739, 2.738, -7.283], [-1.589, 2.736, -7.274], [1.576, 2.704, -7.274], [-1.579, 2.73, -5.38], [0.009, 0.006, -5.383], [1.575, 2.716, -5.379], [-3.145, 3.633, -4.799], [-1.571, 0.909, -4.814], [0.001, 3.634, -4.815], [-3.145, 3.632, -2.846], [-1.573, 0.908, -2.846], [0.0, 3.632, -2.846], [-1.573, 2.724, -2.178], [0.0, 0.0, -2.178], [1.573, 2.724, -2.178], [-1.573, 2.724, -0.286], [0.0, 0.0, -0.286], [1.573, 2.724, -0.286], [-3.145, 3.632, 0.286], [-1.573, 0.908, 0.286], [0.0, 3.632, 0.286], [-3.145, 3.632, 2.252], [-1.573, 0.908, 2.252], [0.0, 3.632, 2.252], [-1.573, 2.724, 2.919], [0.0, 0.0, 2.919], [1.573, 2.724, 2.919], [-1.574, 2.723, 4.812], [-0.001, -0.0, 4.811], [1.571, 2.724, 4.811], [-3.145, 3.633, 5.385], [-1.575, 0.906, 5.385], [-0.003, 3.633, 5.386], [3.14, 3.623, 7.345], [-3.142, 3.634, 7.346], [-0.008, 3.637, 7.347], [-1.573, 2.711, 8.004], [0.005, 0.009, 8.006], [1.558, 2.726, 8.007], [-1.568, 2.654, 9.893], [0.054, 0.04, 9.897], [1.504, 2.75, 9.899], [-0.053, 3.672, 10.506], [-3.089, 3.651, 10.51], [3.129, 3.57, 10.513], [-1.564, 4.529, 12.159], [-3.083, 1.805, 12.398], [0.015, 1.813, 14.459], [0.023, 4.541, 14.646], [2.371, 3.174, 14.674], [-2.342, 3.171, 14.674], [1.576, 1.812, 17.063], [-0.772, 0.46, 17.042], [-3.137, 1.813, 17.181], [-0.77, 3.169, 17.041], [-1.551, 1.814, 19.588], [0.803, 3.171, 19.597], [-1.551, 4.538, 19.496], [-3.914, 3.181, 19.594]]}}], "notes_on_the_results": {"notes": ["the search could add or remove atoms at the chemical potentials given, as if from a reservoir, and the interface energy includes what that gained; had the two crystals been their only source, with pure elements left over or the alloy's proportions shifted, the same cells would give 2.15 J/m², or less if those elements reacted in turn"]}, "run_times": ["structure search with the learned potential PET-MAD, 2 runs (76 to 200 atoms): 560 to 977 s each on 16 vCPUs (AMD EPYC).", "r²SCAN relaxation in our DFT code, 2 runs (76 to 200 atoms): 227 to 1,128 s each on 16 vCPUs (AMD EPYC).", "r²SCAN single point in our DFT code (200 atoms): 2,283 s on 16 vCPUs (Intel Xeon).", "r²SCAN single point in our DFT code (76 atoms): 97 s on 16 vCPUs (AMD EPYC)."]}